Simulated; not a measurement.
{"formula": "LaSiP3", "space_group": "P2_1/c", "property": "point defect", "of": {"defect": "La vacancy"}, "method": {"name": "r²SCAN supercell at one k-point, searched from several starting structures in PBEsol, corrected for its size, and set against HSE06's band edges", "program": "VASP 6.6.1, with our DFT code for the band edges and the permittivity, and pydefect 0.10.1 for the correction"}, "notes": ["Charges from +3 to −3 were calculated, in a supercell of 80 atoms whose images lie 11.4 Å apart. There, at one mean-value k-point, away from Γ, VASP relaxed 13 defect structures with PBEsol, and then, with r²SCAN, the best at each charge that the defect held. A relaxation stops, often at its first step in the second functional, once it is predicted to gain under 4 meV more in the first or 8 meV in the second, and that gain is counted. One that runs out of steps may have up to 50 meV left. The size correction (after Kumagai and Oba) uses a static permittivity of 17.0 to 19.3 by axis."], "caution": "Some of these results are doubtful; see the notes after them.", "structure": {"cell": {"a": 4.359, "b": 12.88, "c": 7.904, "beta": 93.62}, "sites": [["La", "4e", 0.1724, 0.1876, 0.0402], ["Si", "4e", 0.4724, 0.5542, 0.82], ["P", "4e", 0.1601, 0.058, 0.4555], ["P", "4e", 0.3213, 0.7099, 0.7429], ["P", "4e", 0.3321, 0.526, 0.3986]], "relaxed_in": "r²SCAN", "starting_structure": "a calculated one from the Open Quantum Materials Database"}, "values": {"host_band_gap_eV": 1.27, "stable_charges": null, "transition_levels": [{"charges": "-2/-3", "above_valence_band_eV": null, "below_conduction_band_eV": null}], "formation_energy_with_fermi_level_at_valence_band_top_eV": {"-2": null, "-3": 5.17}, "formation_energy_with_fermi_level_in_mid_gap_eV": 3.27, "growth_for_these_energies": {"favours_the_defect": "most", "chemical_potentials_from_elements_at_0_K_eV": {"La": -3.58}, "in_equilibrium_with": ["solid LaSi₂P₆ from the Materials Project"]}, "opposite_growth": {"chemical_potentials_from_elements_at_0_K_eV": {"La": -3.31}, "in_equilibrium_with": ["solid LaP from the Materials Project", "solid SiP from the Materials Project"], "adds_to_formation_energy_eV": 0.27}}, "ground_state": {"method": "r²SCAN", "program": "our DFT code", "energy_above_hull_meV_per_atom": 5, "magnetic_order": "none"}, "notes_on_the_results": {"notes": ["Aligned by the mean electrostatic potential, HSE06's valence-band top lies 0.26 eV below r²SCAN's, and its conduction-band bottom 0.04 eV above r²SCAN's, whose gap is 0.97 eV with the supercell's settings. Unless it is said below, a deep level stays put while those edges move, so its depth changes by that edge's shift.", "The level (−2/−3) isn't settled: at a charge of −2, its hole might trap itself in so polar a crystal, and no distortion that would trap it was calculated. It isn't known whether the defect can turn positive. At a charge of −1 the hole has a wide orbital made of the band's own states, so that hole's energy is counted from the valence-band top, and moves with it from r²SCAN to HSE06.", "At a charge of −1, its 8 nearest P (at first 3.01 to 3.34 Å away) move by up to 0.2 Å outwards and 0.3 Å inwards. At a charge of −3, its 8 nearest P (at first 3.01 to 3.34 Å away) move by up to 0.2 Å outwards.", "Much of the conduction-band bottom lies on La, whose 4f levels r²SCAN misplaces, so the defect's levels are less sure than usual.", "These further numbers aren't settled. A state at a charge of −2 isn't counted, since a carrier might trap itself more deeply. If it is counted, then by r²SCAN's own states, at −1, −2 and −3, (−1/−2) lies 0.30 eV above the valence-band top, and (−2/−3) lies 0.59 eV below the conduction-band bottom. A carrier in a wide orbital is counted from its band edge there, and moves with it from r²SCAN to HSE06. The energy of so spread a hole depends on the cell. At its one k-point, the perfect crystal's highest filled level lies 0.18 eV below the valence-band top. The formation energy in mid-gap is then 3.22 eV, under the conditions of growth that favour the defect most. With a calculated band mass of 0.62 free-electron masses, a hydrogen-like model would bind the hole at a charge of 0 by roughly 0.027 eV.", "A separate search, for the crystal's doping limits, found this defect lower, with a formation energy at the valence-band top of 4.49 eV at a charge of −2. So which charges are stable isn't settled, nor is any level or energy that this undercuts. Two or more of the vacancy's holes can bond the anions around it in many ways, and the search began from few of those. In our tests on cations' vacancies a wider one lowered some states by over 1 eV, and changed the stable charges of 25 of 38, mostly by adding a positive one low in the gap. So at the charges that hold that many holes the energy may be too high, and a stable charge or a level may be missing or wrong. Whether a charge more positive than −2 is stable isn't known, since that turns on an energy that this method can't give.", "These numbers aren't settled, and are only for information. The charges that came out stable are 0, −1 and −3. With the Fermi level at the valence-band top, the formation energy came out at 4.16 eV or less at a charge of 0, 4.19 eV at −1 and 4.93 eV or less at −2. A bound isn't a run's energy, but that of the next charge with a weakly bound carrier added. Counted from the valence-band top, the runs put the level (−1/−3) at 0.49 eV.", "The size correction reaches 1.5 eV, so the energy at a charge of −3 is less sure.", "The remaining notes are on the crystal's structure and ground state.", "The crystal lies 5 meV per atom above another structure of this formula, one from the Materials Project in space group Pna2_1.", "At its size, the gap in r²SCAN is typically 20 to 40% too narrow, by our tests, and can be under half the real one."], "on_the_method": {"known_error": "This sort of defect wasn't checked systematically, but donors' levels deeper than 0.1 eV were 0.4 eV from measured ones on average, and anion vacancies' 0.6 eV; formation energies were 0.5 eV off for Schottky and Frenkel pairs, nearly all in halides, and a like calculation of neutral oxygen vacancies was 0.8 eV off."}}, "run_times": {"this_property": ["Our DFT code, r²SCAN single point (20 atoms, 24 k-points): 12 s on 4 vCPUs (AMD EPYC).", "Our DFT code, HSE06 single point with band energies (20 atoms, 54 k-points, bands at 5 k-points): 4.9 min on 32 vCPUs (AMD EPYC).", "Our DFT code, r²SCAN single point with band energies (20 atoms, 48 k-points, bands at 4 k-points): 16 s on 4 vCPUs (AMD EPYC).", "Our DFT code, r²SCAN DFPT Γ-point phonons, permittivity and Born charges with their ground state (20 atoms, 56 k-points, further k-points of its own for the field's response): 2.0 min on 16 vCPUs (AMD EPYC).", "pydefect, finite-size charge corrections, 14 runs: 2 to 3 s each on 4 vCPUs (AMD EPYC), summing to 34 s.", "Its runs, timed or not, include those on the perfect crystal, and any on an element, but not those behind its hull of competing phases."]}}